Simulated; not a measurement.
{"formula": "GaHfMoO6", "space_group": "P4_2nm", "property": "effective masses", "method": {"name": "r²SCAN+U without spin–orbit coupling or phonons, as the bare bands' conductivity masses, averaged over each edge's carriers at 300 K", "program": "The DFT code and BoltzTraP2 26.3.1"}, "notes": ["A carrier's mass is the harmonic mean over directions.", "The distance to the next band is the least at one k-point, among the states within 0.1 eV of the edge.", "The moments are held in their order, which a real crystal may have lost at 300 K. Another order, even of nearly the same energy, can halve or double a heavy mass.", "These masses can depend strongly on the U, and with the same U two codes differed by a quarter in one of our tests. Real carriers in such a crystal may hop as small polarons, which are left out.", "The remaining notes are on the crystal's structure and ground state.", "The gap in r²SCAN+U may be too narrow, but a U on Mo or W can also open a gap in a crystal that is really a metal.", "r²SCAN+U can choose the wrong magnetic order, or give one to a crystal that really has none.", "A U can give moments to a compound with one d electron that really has none, as it does the metal SrVO₃, and VO₂, whose ions really pair."], "caution": "Some of these results are doubtful; see the notes after them.", "structure": {"cell": {"a": 4.652, "c": 9.336}, "sites": [["Ga", "2a", 0, 0, 0], ["Hf", "2a", 0, 0, 0.3377], ["Mo", "2a", 0, 0, 0.6685], ["O", "4c", 0.188, 0.188, 0.8335], ["O", "4c", 0.2017, 0.2017, 0.5045], ["O", "4c", 0.2075, 0.2075, 0.1618]], "relaxed_in": "r²SCAN+U (U = 2.7 eV on Mo)", "starting_structure": "a calculated one from the Alexandria database"}, "values": {"electron_mass_mₑ": 8.1, "electron_masses_by_direction_mₑ": {"in the ab plane": 6.4, "along c": 17}, "electron_density_of_states_mass_mₑ": 11, "effective_density_of_conduction_states_at_300_K_per_cm3": 9e+20, "conduction_bottom_at": "M", "distance_to_the_next_conduction_band_of_its_spin_eV": 0.07, "hole_mass_mₑ": 6.0, "hole_masses_by_direction_mₑ": {"in the ab plane": 6.3, "along c": 5.5}, "hole_density_of_states_mass_mₑ": 9.9, "effective_density_of_valence_states_at_300_K_per_cm3": 7.9e+20, "valence_top_at": "R", "distance_to_the_next_valence_band_of_its_spin_eV": 0.66}, "ground_state": {"method": "r²SCAN+U", "program": "dft", "energy_above_hull_meV_per_atom": 49, "magnetic_order": "antiferromagnetic"}, "notes_on_the_results": {"notes": ["HSE06 puts the conduction bottom at R, so the electrons' masses may differ from these."], "on_the_method": {"known_error": "We have no test on magnets or on bands as narrow as its electrons' and holes', whose masses depend strongly on the functional and the U, and whose real carriers often hop as small polarons."}}, "run_times": {"this_property": ["r²SCAN+U single point with band energies, 5 runs (18 atoms, 192 k-points, spin-polarised): from 23 s (bands at 21 k-points) to 1.8 min (bands at 320 k-points) on 16 vCPUs (AMD EPYC), summing to 5.6 min.", "BoltzTraP2, band interpolation and Boltzmann transport (18 atoms, 8 bands, 332 irreducible k-points): 6 s on 4 vCPUs (AMD EPYC).", "Together these used 90 vCPU-minutes."]}}